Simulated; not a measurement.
{"formula": "ZnMnSnF6", "space_group": "P-31c", "property": "band gap and magnetic moments under pressure", "method": {"name": "r²SCAN+U (U = 1.7 eV on Mn), from cells of slightly less and more volume with the shape and atoms relaxed, at 0 K", "program": "dft", "known_error": "In our tests of r²SCAN on nine mostly stiff crystals without moments, the gap's dE/d ln V was on average 1.0 eV from the measured one and its dE/dP 7 meV per GPa, though a soft crystal's error per GPa can be many times that, and those tests say nothing of a magnet's slopes."}, "notes": ["The slopes leave out spin–orbit coupling, which can change them.", "The remaining notes are on the crystal's structure and ground state.", "In our tests on five chlorides and bromides, the gap in r²SCAN with a U was up to 1.5 eV too narrow. We have tested no fluoride, whose gap may be several eV too narrow.", "r²SCAN+U can choose the wrong magnetic order, or give one to a crystal that really has none."], "caution": "Some of these results are doubtful; see the notes after them.", "values": {"gap_slope_with_pressure_meV_per_GPa": -41.0, "gap_slope_with_log_volume_eV": 2.77, "least_direct_gap_slope_with_log_volume_eV": null, "log_moment_slope_with_log_volume": 0.0, "hydrostatic_bulk_modulus_GPa": 67.6}, "structure": {"cell": {"a": 5.462, "c": 10.104}, "sites": [["Zn", "2c", "1/3", "2/3", 0.25], ["Mn", "2d", "2/3", "1/3", 0.25], ["Sn", "2b", 0, 0, 0], ["F", "12i", 0.0118, 0.3645, 0.1401]], "relaxed_in": "r²SCAN+U (U = 1.7 eV on Mn)", "starting_structure": "a calculated one from the Alexandria database"}, "ground_state": {"method": "r²SCAN+U", "program": "dft", "energy_above_hull_meV_per_atom": 60, "band_gap_eV": 3.12, "band_gap_with_spin_orbit_eV": 3.09, "magnetic_order": "ferromagnetic", "kind_of_order_is_decided_in_this_method": false}, "notes_on_the_results": {"notes": ["With 2% less and more volume (steps of 0.02 in ln V), and the shape and atoms relaxed, in the same magnetic order, the pressure changes by +1.39 and −1.32 GPa, which is a bulk modulus of 67.6 GPa. Each 1% of volume changes a by 0.12% and c by 0.77%.", "The r²SCAN+U gap changes by −60 meV when squeezed and by +51 meV when stretched, so dE/d ln V is 2.77 eV and dE/dP is −41.0 meV per GPa.", "The least direct gap changes by −11 meV when squeezed and by +3 meV when stretched. Those make no single slope. The squeezed side alone gives a dE/d ln V of 0.57 eV and the stretched side 0.16, and neither counts as a result.", "The integral of the spin density's size, which is 0.56 μB per atom, changes by 0.00% when squeezed and by 0.00% when stretched, so d ln m/d ln V is 0.00. The net moment doesn't change.", "The remaining notes are on the crystal's structure and ground state.", "The magnetic order is undecided, since the lowest states are too close to rank with confidence.", "The gap depends on the order: in r²SCAN+U and on the same k-points, another state, with opposed spins and no net moment, has a gap that is 0.27 eV wider."]}, "run_times": {"this_property": ["r²SCAN+U relaxation in a fixed cell, 7 runs (18 atoms, 196 k-points, spin-polarised): from 10 s (2 steps) to 23 s (4 steps) on 16 vCPUs (AMD EPYC), summing to 1.7 min.", "r²SCAN+U single point with band energies, 4 runs (18 atoms, 196 k-points, bands at 32 k-points, spin-polarised): 11 to 17 s each on 16 vCPUs, summing to 58 s.", "Together these used 43 vCPU-minutes."]}}